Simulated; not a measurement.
{"formula": "RbTcF5", "space_group": "C2/c", "property": "refractive index and optical absorption", "method": {"name": "r²SCAN by independent particles, moved to HSE06's gap, without excitons, local fields, phonons or spin–orbit coupling", "program": "dft", "known_error": "We have no test on magnets, and in our tests on 54 other crystals with direct gaps over 1.2 eV, it missed the refractive index measured below the gap by 3% on average."}, "notes": ["In a magnet one shift for all transitions is crude, and those within an ion's own shell, which colour many such crystals, are missing.", "The onsets share the error of HSE06's gap. In our one test on a magnet of a 4d or 5d metal HSE06's gap was about 2 eV wider than the measured one, and in 44 magnetic insulators of 3d metals it missed by 0.7 eV on average.", "Coordinates of k are in the reciprocal axes of the conventional cell.", "The remaining notes are on the crystal's structure and ground state.", "r²SCAN can choose the wrong magnetic order, or give one to a crystal that really has none."], "caution": "Some of these results are doubtful; see the notes after them.", "structure": {"cell": {"a": 7.915, "b": 7.884, "c": 7.686, "beta": 92.69}, "sites": [["Rb", "4e", 0, 0.4664, 0.25], ["Tc", "4a", 0, 0, 0], ["F", "4e", 0, 0.0726, 0.25], ["F", "8f", -0.0548, 0.2298, 0.94], ["F", "8f", 0.2366, -0.0509, 0.4953]], "relaxed_in": "r²SCAN", "starting_structure": "a calculated one from the Alexandria database"}, "values": {"refractive_index_at_long_wavelengths": 1.54, "electronic_permittivity": 2.39, "refractive_index_at_589_nm": 1.56, "refractive_index_at_589_nm_by_polarisation": {"along c": 1.54, "along a": 1.57, "along b": 1.57}, "birefringence_at_long_wavelengths": 0.041, "birefringence_at_589_nm": 0.038, "abbe_number": 42, "onset_of_direct_absorption_at_1_per_μm_eV": 4.43, "onset_above_band_gap_eV": 1.01, "onset_of_direct_absorption_at_10_per_μm_eV": 4.48, "direct_absorption_at_589_nm_per_μm": 0, "efficiency_of_an_ideal_solar_cell_0.5_μm_thick_by_direct_absorption_percent": 0.1}, "ground_state": {"method": "r²SCAN", "program": "dft", "energy_above_hull_meV_per_atom": 33, "magnetic_order": "antiferromagnetic"}, "notes_on_the_results": {"notes": ["Every transition is moved up by 1.58 eV, which makes the least direct gap 3.46 eV, as in HSE06. The band gap in HSE06 is 3.43 eV, and without phonons nothing is absorbed between the two.", "The transition across r²SCAN's least direct gap, at the zone-boundary point k = (1, 0, 0), is forbidden or nearly so: its Kane energy 2|p|²/m is under 0.01 eV. No transition at that point up to 3.0 eV higher has a mean Kane energy of 1 eV.", "Direct absorption that is under 1 per μm, but can still matter in a thick piece, begins at the least direct gap of 3.46 eV.", "Some polarisation reaches 1 per μm at 4.42 eV, but from 5.40 to 6.31 eV none does, and only at 6.47 eV do they all. The first polarisation lies perpendicular to the ab plane and the last along a, 87° apart. In between, the strongest absorption falls back to 0.00 per μm, at 5.56 eV.", "Up to 10 eV, the mean ε₂, smoothed by 0.1 eV, has peaks of 0.73 at 4.5 eV, 0.21 at 5.1 eV and 3.3 at 7.4 eV.", "A weaker band lies below the main absorption, and the onset at 1 per μm may be either's.", "The remaining notes are on the crystal's structure and ground state.", "The crystal's relaxation moved far from the starting structure.", "The crystal lies 33 meV per atom above another structure of this formula, one built by analogy in space group P2_12_12_1.", "Without a U, the gap in r²SCAN of a compound with moments on an open d shell can be several times too narrow."]}, "run_times": {"this_property": ["HSE06 single point (14 atoms, 32 k-points, spin-polarised): 12 s on 16 vCPUs (AMD EPYC).", "r²SCAN single point with independent-particle optics (14 atoms, 192 k-points, 48-point k-mesh for the optics, 118 bands, k·p interpolation between the k-points, spin-polarised): 97 s on 16 vCPUs (Intel Xeon).", "r²SCAN single point with independent-particle optics (14 atoms, 192 k-points, 1 k-point for the optics, 32 empty bands, spin-polarised): 76 s on 16 vCPUs (Intel Xeon).", "Together these used 49 vCPU-minutes."]}}